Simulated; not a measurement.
{"formula": "LiAl(PO4)(OH)", "space_group": "P-1", "property": "lattice thermal conductivity", "of": {"temperature_K": 300}, "method": {"name": "the phonons' Boltzmann equation with three-phonon, four-phonon and isotope scattering, and wave-like tunnelling between branches, on forces from r²SCAN", "program": "The DFT code, phono3py 4.13 and FourPhonon 1.3, with our own scripts for the force constants", "known_error": "In our test of r²SCAN near 300 K on 44 crystals that are bonded in three dimensions, it lay typically 13% above single crystals' measured values and 50% above polycrystals', and one in ten was off by a factor of 2. None of those was a metal or a magnet, or held hydrogen."}, "notes": ["The conductivity is a mean over directions, for the perfect lattice as it is at 0 K, whether or not that survives to this temperature.", "The force constants were fitted to the forces in 142 randomly displaced supercells, with Born charges found by perturbation theory with r²SCAN.", "The strongest bonds set the cubic forces' share, which says little of a loosely held atom.", "The carriers' medians are weighted by the heat that each mode carries, and that of the free path needn't be the product of the other two. These medians follow whichever modes still carry the heat, so more scattering can raise them.", "Branches are counted from the lowest at each wavevector.", "The phonons' mesh has 405 wavevectors, and a listed mode's share of the heat is that of all its equivalent wavevectors together. The modes nearest Γ also stand for the longer waves that the mesh misses, so their shares, and those of the lowest frequencies, depend on the mesh.", "Tunnelling between branches is in the conductivity, and is left out of the shares of the heat and of the medians.", "Hydrogen's zero-point motion is large, and its effect on the force constants is left out. In our test, r²SCAN gave LiH 1.5 times its measured conductivity, and NaH 3 times a pressed pellet's.", "An element's sites are numbered in the order in which the structure lists them.", "Wavevectors q are in the reciprocal axes of the conventional cell.", "The remaining notes are on the crystal's structure and ground state.", "The gap in r²SCAN is typically 20 to 30% too narrow, by our tests."], "values": {"conductivity_W_per_m_K": 9.9, "conductivity_by_axis_W_per_m_K": {"a": 9.5, "b": 12, "c": 8.6}, "isotopically_pure_conductivity_W_per_m_K": 10, "conductivity_in_100_nm_grains_W_per_m_K": 6.9, "conductivity_by_axis_within_one_100_nm_grain_W_per_m_K": {"a": 6.7, "b": 8.2, "c": 6.0}, "frequency_below_which_heat_is_carried_in_100_nm_grains_cm-1": {"50%": 125, "90%": 301}, "percent_of_heat_by_the_lowest_three_branches_in_100_nm_grains": 70, "lattice_thermal_diffusivity_mm2_per_s": 3.6, "isochoric_heat_capacity_MJ_per_m3_K": 2.73, "heat_carriers": {"median_free_path_nm": 36, "median_speed_km_per_s": 4.7, "median_lifetime_ps": 7.4, "percent_of_heat_capacity_that_carries_half_the_heat": 0.94}, "frequency_below_which_heat_is_carried_cm-1": {"50%": 101, "90%": 235}, "percent_of_heat_by_frequency_cm-1": {"0 to 50": 11, "50 to 100": 39, "100 to 150": 24, "150 to 200": 12, "200 to 250": 5, "250 to 300": 2, "300 to 350": 2, "350 to 400": 2, "over 400": 3}, "percent_of_heat_by_branch": {"1": 26, "2": 32, "3": 21, "4": 5, "5": 3, "6": 2, "7 to 54": 12}, "modes_that_carry_the_most_heat": [{"branch": 3, "at": "q = (0, 1/9, 0)", "equivalent_wavevectors": 2, "frequency_cm-1": 71, "speed_km_per_s": 9.1, "lifetime_ps": 15, "percent_of_heat": 2.6}, {"branch": 1, "at": "q = (1/9, 0, 0)", "equivalent_wavevectors": 2, "frequency_cm-1": 37, "speed_km_per_s": 4.8, "lifetime_ps": 51, "percent_of_heat": 2.6}, {"branch": 2, "at": "q = (1/9, 0, 0)", "equivalent_wavevectors": 2, "frequency_cm-1": 46, "speed_km_per_s": 5.5, "lifetime_ps": 33, "percent_of_heat": 2.2}, {"branch": 3, "at": "q = (0, 1/9, −1/5)", "equivalent_wavevectors": 2, "frequency_cm-1": 92, "speed_km_per_s": 8.1, "lifetime_ps": 12, "percent_of_heat": 2.0}, {"branch": 2, "at": "q = (0, 1/9, 0)", "equivalent_wavevectors": 2, "frequency_cm-1": 42, "speed_km_per_s": 5.4, "lifetime_ps": 32, "percent_of_heat": 2.0}, {"branch": 3, "at": "q = (0, 0, 1/5)", "equivalent_wavevectors": 2, "frequency_cm-1": 87, "speed_km_per_s": 7.4, "lifetime_ps": 13, "percent_of_heat": 1.8}, {"branch": 3, "at": "q = (1/9, 0, −1/5)", "equivalent_wavevectors": 2, "frequency_cm-1": 89, "speed_km_per_s": 7.9, "lifetime_ps": 10, "percent_of_heat": 1.8}, {"branch": 2, "at": "q = (1/9, −1/9, 0)", "equivalent_wavevectors": 2, "frequency_cm-1": 54, "speed_km_per_s": 5.5, "lifetime_ps": 26, "percent_of_heat": 1.7}], "heat_capacity_weighted_anharmonic_linewidth_percent_of_frequency": 2.1, "cubic_forces_at_classical_thermal_displacements_percent_of_harmonic": 15, "four_phonon_percent_of_heat_carrying_phonons_scattering": 8, "tunnelling_percent_of_conductivity": 6}, "structure": {"cell": {"a": 5.032, "b": 5.192, "c": 7.037, "alpha": 106.55, "beta": 109.33, "gamma": 97.93}, "sites": [["Li", "2i", 0.2508, 0.6088, 0.1837], ["Al", "1a", 0, 0, 0], ["Al", "1b", 0, 0, 0.5], ["H", "2i", 0.3407, 0.0703, 0.347], ["P", "2i", 0.3255, 0.6411, 0.7674], ["O", "2i", 0.1211, 0.673, 0.8905], ["O", "2i", 0.139, 0.9594, 0.2746], ["O", "2i", 0.2611, 0.7902, 0.6047], ["O", "2i", 0.3034, 0.3319, 0.6611], ["O", "2i", 0.3562, 0.2392, 0.0724]], "relaxed_in": "r²SCAN", "starting_structure": "a measured one from the Crystallography Open Database"}, "ground_state": {"method": "r²SCAN", "program": "dft", "energy_above_hull_meV_per_atom": 0, "magnetic_order": "none"}, "notes_on_the_results": {"notes": ["The conductivity would be 9% higher without four-phonon scattering, and unchanged in the relaxation-time approximation.", "Our own correction for the longest sound waves, which phono3py's mesh samples poorly, gives 15% of the conductivity.", "The grains' walls are taken to scatter every phonon. The conductivity in grains includes 0.62 W/(m K) of tunnelling, which was calculated again with the walls' scattering added to the modes' widths. The values by axis within one grain include tunnelling.", "Tunnelling isn't calculated again for the mean values without four-phonon scattering and with one isotope of each element, but is held at 0.61 W/(m K).", "By the fitted force constants, the lowest optical mode at Γ is 142 cm⁻¹, with 88% of its kinetic energy on O (47% on O3 and 34% on O4) and 11% on P; and the lowest mode of the waves that double the cell, at q = (0, 0, 1/2), is 104 cm⁻¹, with 58% of its kinetic energy on O (20% on O5 and 16% on O1), 22% on P and 11% on Al (11% on Al1). A mode can be low because its atoms are heavy, so these shares needn't show which atom is held most loosely.", "A separate calculation of its harmonic spectrum, by frozen waves, found no imaginary mode at its own wavevectors."]}, "run_times": {"this_property": ["Drawing of randomly displaced supercells: 3 s on 4 vCPUs (AMD EPYC).", "r²SCAN single point, 114 runs: from 5 s (90 atoms, 4 k-points) to 15 s (90 atoms, 6 k-points) on 16 vCPUs, summing to 16 min.", "r²SCAN single point, 32 runs: from 10 s (54 atoms, 4 k-points) to 18 s (54 atoms, 9 k-points) on 4 vCPUs (AMD EPYC), summing to 7.8 min.", "r²SCAN DFPT permittivity and Born charges with their ground state (18 atoms, 72 k-points, further k-points of its own for the field's response): 13 s on 16 vCPUs (AMD EPYC).", "phono3py and FourPhonon, phonon Boltzmann transport with three-phonon scattering and randomly sampled four-phonon processes, after a fit of force constants to given forces (18 atoms, 405 three-phonon q-points): 15 min on 16 vCPUs (AMD EPYC).", "Together these used 8.8 vCPU-hours."]}}